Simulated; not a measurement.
{"formula": "LaCoF5", "space_group": "C2/c", "property": "effective masses", "method": {"name": "r²SCAN+U without spin–orbit coupling or phonons, as the bare bands' conductivity masses, averaged over each edge's carriers at 300 K", "program": "The DFT code and BoltzTraP2 26.3.1"}, "notes": ["A carrier's mass is the harmonic mean over directions.", "The distance to the next band is the least at one k-point, among the states within 0.1 eV of the edge.", "The moments are held in their order, which a real crystal may have lost at 300 K. Another order, even of nearly the same energy, can halve or double a heavy mass.", "Values are capped at 50 mₑ. A heavier mass is only rough, and the interpolation's noise can make it far too light.", "These masses can depend strongly on the U, and with the same U two codes differed by a quarter in one of our tests. Real carriers in such a crystal may hop as small polarons, which are left out.", "Coordinates of k are in the reciprocal axes of the conventional cell.", "The remaining notes are on the crystal's structure and ground state.", "In our tests on five chlorides and bromides, the gap in r²SCAN with a U was up to 1.5 eV too narrow. We have tested no fluoride, whose gap may be several eV too narrow.", "r²SCAN+U can choose the wrong magnetic order, or give one to a crystal that really has none."], "caution": "Some of these results are doubtful; see the notes after them.", "values": {"electron_mass_mₑ": "over 50", "electron_masses_by_direction_mₑ": {"along a": 48, "along b": "over 50", "normal to the ab plane": "over 50"}, "electron_density_of_states_mass_mₑ": 23, "effective_density_of_conduction_states_at_300_K_per_cm3": 2.9e+21, "conduction_bottom_at": "zone-boundary point k = (0.5, 0.5, −0.5)", "distance_to_the_next_conduction_band_of_its_spin_eV": 0.81, "hole_mass_mₑ": "over 50", "hole_masses_by_direction_mₑ": {"at 4° from a": 44, "along b": "over 50", "at 4° from the normal to the ab plane": "over 50"}, "hole_density_of_states_mass_mₑ": 25, "effective_density_of_valence_states_at_300_K_per_cm3": 3.1e+21, "valence_top_at": "zone-boundary point k = (1, 0, 0)", "distance_to_the_next_valence_band_of_its_spin_eV": 0.15}, "structure": {"cell": {"a": 9.355, "b": 6.788, "c": 7.965, "beta": 114.84}, "sites": [["La", "4e", 0, 0.444, 0.25], ["Co", "4a", 0, 0, 0], ["F", "4e", 0, 0.0894, 0.25], ["F", "8f", 0.01, 0.3043, 0.9695], ["F", "8f", 0.2322, 0.0222, 0.6201]], "relaxed_in": "r²SCAN+U (U = 2.3 eV on Co)", "starting_structure": "a calculated one from the Alexandria database"}, "ground_state": {"method": "r²SCAN+U", "program": "dft", "energy_above_hull_meV_per_atom": 106, "magnetic_order": "antiferromagnetic"}, "notes_on_the_results": {"notes": ["Electrons, whose edge lies at the zone-boundary point k = (0.5, 0.5, −0.5): 47.9 mₑ along a, 64 along b and 2900 normal to the ab plane, with a harmonic mean of 82. Their density-of-states mass, with all bands and valleys, is 23.5 mₑ. At the edge's own wavevector, the next band of its spin lies 0.93 eV higher. Among the states within 0.1 eV of the edge, that vertical distance falls to about 0.81 eV.", "Holes, whose edge lies at the zone-boundary point k = (1, 0, 0): 44.2 mₑ at 4° from a, 83 along b and 320 at 4° from the normal to the ab plane, with a harmonic mean of 80. Their density-of-states mass, with all bands and valleys, is 24.6 mₑ. At the edge's own wavevector, the next band of its spin lies 0.19 eV lower. Among the states within 0.1 eV of the edge, that vertical distance falls to about 0.15 eV."], "on_the_method": {"known_error": "We have no test on magnets or on bands as narrow as its electrons' and holes', whose masses depend strongly on the functional and the U, and whose real carriers often hop as small polarons."}}, "run_times": {"this_property": ["r²SCAN+U single point with band energies, 4 runs (14 atoms, 192 k-points, spin-polarised): from 28 s (bands at 40 k-points) to 59 s (bands at 320 k-points) on 16 vCPUs (AMD EPYC), summing to 2.9 min.", "BoltzTraP2, band interpolation and Boltzmann transport (14 atoms, 6 bands, 123 irreducible k-points): 6 s on 4 vCPUs (AMD EPYC).", "Together these used 47 vCPU-minutes."]}}